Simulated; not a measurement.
{"material": "amorphous Ga₀.₆Al₀.₄O₁.₅ on InP", "family": "amorphous insulators on silicon, germanium and other cubic channels", "design": {"channel": "InP", "host": "Ga", "guest": "Al", "share": 0.4, "nitrogen": 0}, "what": "one periodic stack of amorphous Ga₀.₆Al₀.₄O₁.₅ and InP(001), with two interfaces", "formula": "Al27Ga41In48O114P40", "method": "A stack is periodic, with two abrupt interfaces on InP(001), and has no native oxide, interlayer, hydrogen or fixed charge. Both of the channel's faces end in In. The insulator has just enough extra anions to take the electrons of the faces' cut bonds. The insulator was melted and quenched between the faces by the learned potential PET-MAD, with every mass set to 25 u, under restraints that keep the channel whole, its back bonds free of anions, the anions apart and the film unpolarised. Then r²SCAN relaxed it for up to about eight steps at one k-point, with the channel's inner planes held, and lined up the two sides by the potentials at their atoms. The insulator's edges are medians over 6 cells of the glass alone, which PET-MAD quenched and r²SCAN relaxed. They are from PBE0 with 1/ε∞ of exact exchange, in one snapshot of PET-MAD's zero-point and 300 K vibrations. The channel's edges are HSE06's at r²SCAN's lattice, with the valence edge raised as spin–orbit coupling raises r²SCAN's. The code is our DFT code, but for the channel's lattice and spin–orbit shift and the glass's ε∞, which are VASP's.", "check_against_measurements": {"summary": "This method failed its check, against internal photoemission from one group on 12 channels and photoemission from seven groups on silicon. Between channels, a change in the insulator's conduction edge over the channel's valence edge was 0.68 eV off (root mean square), where 0.5 was allowed and predicting no change gives 0.70. A change of insulator was 0.69 eV off for electrons, against 0.64, and 0.87 for holes, against 0.92. Without silica, both were about twice as far off as predicting no change. Against internal photoemission, the conduction edges of insulators other than silica lay 0.5 eV too low on silicon, on average, and 0.5 eV too high on germanium. Barriers for holes were 0.7 eV too high on average, and Al₂O₃'s and HfO₂'s on silicon 0.9 to 2.3 eV too high. Nine of the alloy channels weren't compared, SiGe among them. The channel's gap, which the barrier for electrons subtracts, is unchecked, as are the density, the permittivity and the bonds.", "properties": {}}, "caveats": ["The potential feels no long-range field, and it sets where the ions near the interface end up, and so the interface's dipole. Melting eight pairs again in r²SCAN moved their mean barriers by up to 0.7 eV, and the standard errors leave that out.", "A stack has a gap if r²SCAN gives it over 0.3 eV at its one k-point. The others are averaged in, and the mean is unsound if they are the majority.", "By our own rule, a cell is partly crystallised if its cations' strongest Bragg peak is over half a perfect crystal's. Glassy ones have 0.15 to 0.4 of it, and some lie between.", "The hybrid's gaps of these glasses can miss those of real films by about 2 eV either way. Silica's is 9.9 eV against a measured 8.9 (Afanas'ev and Stesmans, 2000)."], "this_stack": {"electron_barrier_ev": 0.68, "hole_barrier_ev": 3.374, "r2scan_gap_at_one_k_point_ev": 1.408}, "mean_of_all_stacks": {"electron_barrier_ev": 1.161, "hole_barrier_ev": 2.893, "percent_with_a_gap": 100.0}, "partly_crystallised": false, "strongest_bragg_peak_of_the_cations": 0.146, "mean_atom_of_the_channel_faces": {"bonds_to_insulator_anions": 2.562, "bonds_to_insulator_cations": 0.625, "bonds_along_the_face": 0.0, "share_with_under_four_bonds": 0.0}, "largest_force_left_ev_angstrom": 0.113, "quench_ps": 13.8, "structure_from_learned_potential": {"lattice_angstrom": [[11.81, 0.0, 0.0], [0.0, 11.81, 0.0], [0.0, 0.0, 33.279]], "sites_fractional": [["In", 0.9982, 0.0001, 0.4462], ["In", 0.2206, 0.2285, 0.4363], ["In", 0.9736, 0.4896, 0.4378], ["In", 0.3032, 0.7743, 0.4461], ["In", 0.5147, 0.0269, 0.44], ["In", 0.7938, 0.2066, 0.4557], ["In", 0.5343, 0.5232, 0.4537], ["In", 0.738, 0.7653, 0.4523], ["P", 0.1158, 0.3781, 0.3958], ["P", 0.3782, 0.1361, 0.3961], ["P", 0.1379, 0.8689, 0.4045], ["P", 0.3908, 0.6195, 0.4027], ["P", 0.6396, 0.3691, 0.4097], ["P", 0.8847, 0.1169, 0.395], ["P", 0.6259, 0.8788, 0.399], ["P", 0.8596, 0.6348, 0.4014], ["In", 0.9978, 0.2498, 0.3522], ["In", 0.2501, 0.9973, 0.3563], ["In", 0.0027, 0.7509, 0.3585], ["In", 0.2545, 0.5043, 0.3561], ["In", 0.5111, 0.2656, 0.3572], ["In", 0.7499, 0.998, 0.3542], ["In", 0.5027, 0.7513, 0.3553], ["In", 0.7452, 0.4967, 0.3579], ["P", 0.125, 0.125, 0.3105], ["P", 0.375, 0.375, 0.3105], ["P", 0.125, 0.625, 0.3105], ["P", 0.375, 0.875, 0.3105], ["P", 0.625, 0.125, 0.3105], ["P", 0.875, 0.375, 0.3105], ["P", 0.625, 0.625, 0.3105], ["P", 0.875, 0.875, 0.3105], ["In", 0.0, 0.0, 0.2661], ["In", 0.25, 0.25, 0.2661], ["In", 0.0, 0.5, 0.2661], ["In", 0.25, 0.75, 0.2661], ["In", 0.5, 0.0, 0.2661], ["In", 0.75, 0.25, 0.2661], ["In", 0.5, 0.5, 0.2661], ["In", 0.75, 0.75, 0.2661], ["P", 0.125, 0.375, 0.2218], ["P", 0.375, 0.125, 0.2218], ["P", 0.125, 0.875, 0.2218], ["P", 0.375, 0.625, 0.2218], ["P", 0.625, 0.375, 0.2218], ["P", 0.875, 0.125, 0.2218], ["P", 0.625, 0.875, 0.2218], ["P", 0.875, 0.625, 0.2218], ["In", 0.0, 0.25, 0.1774], ["In", 0.25, 0.0, 0.1774], ["In", 0.0, 0.75, 0.1774], ["In", 0.25, 0.5, 0.1774], ["In", 0.5, 0.25, 0.1774], ["In", 0.75, 0.0, 0.1774], ["In", 0.5, 0.75, 0.1774], ["In", 0.75, 0.5, 0.1774], ["P", 0.125, 0.125, 0.1331], ["P", 0.375, 0.375, 0.1331], ["P", 0.125, 0.625, 0.1331], ["P", 0.375, 0.875, 0.1331], ["P", 0.625, 0.125, 0.1331], ["P", 0.875, 0.375, 0.1331], ["P", 0.625, 0.625, 0.1331], ["P", 0.875, 0.875, 0.1331], ["In", 0.9996, 0.999, 0.0887], ["In", 0.2509, 0.2536, 0.0889], ["In", 0.0011, 0.5036, 0.0842], ["In", 0.2457, 0.7512, 0.0903], ["In", 0.507, 0.9941, 0.0875], ["In", 0.7527, 0.2527, 0.0883], ["In", 0.5141, 0.4895, 0.0883], ["In", 0.7507, 0.7447, 0.0865], ["P", 0.1464, 0.3865, 0.0402], ["P", 0.3764, 0.1254, 0.0463], ["P", 0.1105, 0.8599, 0.0449], ["P", 0.3856, 0.6286, 0.054], ["P", 0.6409, 0.3739, 0.0385], ["P", 0.8852, 0.1363, 0.0453], ["P", 0.6283, 0.8687, 0.0417], ["P", 0.8641, 0.6162, 0.0363], ["In", 0.037, 0.2374, 0.0021], ["In", 0.2466, 0.9908, 0.0106], ["In", 0.9501, 0.7778, 0.9953], ["In", 0.3058, 0.5024, 0.0004], ["In", 0.5106, 0.2359, 0.0014], ["In", 0.7562, 0.0086, 0.004], ["In", 0.4831, 0.7369, 0.9986], ["In", 0.7329, 0.5034, 0.979], ["O", 0.62, 0.0977, 0.9789], ["Ga", 0.6922, 0.0019, 0.8455], ["Al", 0.3281, 0.9895, 0.6357], ["O", 0.0964, 0.022, 0.5425], ["O", 0.2835, 0.6664, 0.7311], ["O", 0.563, 0.4791, 0.8319], ["O", 0.5133, 0.7953, 0.5587], ["O", 0.4074, 0.5867, 0.5819], ["Ga", 0.4077, 0.061, 0.7146], ["Al", 0.0623, 0.9608, 0.7202], ["Ga", 0.585, 0.3125, 0.6315], ["O", 0.633, 0.4434, 0.9255], ["O", 0.1914, 0.2421, 0.7908], ["O", 0.993, 0.3052, 0.9492], ["Ga", 0.5062, 0.844, 0.6121], ["O", 0.504, 0.2209, 0.7608], ["O", 0.2606, 0.801, 0.7882], ["O", 0.1613, 0.5114, 0.6768], ["O", 0.6076, 0.657, 0.4866], ["Ga", 0.4195, 0.871, 0.5224], ["O", 0.5205, 0.0148, 0.5404], ["O", 0.1408, 0.2921, 0.8788], ["O", 0.3439, 0.8469, 0.6152], ["O", 0.725, 0.2794, 0.8042], ["O", 0.8032, 0.7557, 0.9433], ["O", 0.6678, 0.0275, 0.8963], ["Ga", 0.5967, 0.8654, 0.7054], ["O", 0.7699, 0.0833, 0.5541], ["Ga", 0.8869, 0.4492, 0.8783], ["Ga", 0.0908, 0.6398, 0.5374], ["O", 0.5927, 0.7923, 0.6538], ["Ga", 0.3077, 0.6953, 0.6056], ["O", 0.2096, 0.0513, 0.8665], ["Al", 0.3448, 0.6108, 0.9094], ["O", 0.4142, 0.4492, 0.6896], ["O", 0.0303, 0.7063, 0.9418], ["Al", 0.6367, 0.1796, 0.779], ["O", 0.7288, 0.1821, 0.7368], ["Ga", 0.697, 0.4885, 0.6981], ["O", 0.7074, 0.6434, 0.7961], ["O", 0.6227, 0.6383, 0.9744], ["Ga", 0.1615, 0.4523, 0.8723], ["Ga", 0.7266, 0.6886, 0.6399], ["O", 0.3502, 0.3509, 0.7611], ["Ga", 0.4727, 0.9516, 0.7885], ["O", 0.5932, 0.0475, 0.8042], ["O", 0.7443, 0.8924, 0.7167], ["O", 0.4402, 0.3555, 0.6129], ["O", 0.4909, 0.9925, 0.629], ["Ga", 0.4145, 0.4996, 0.8411], ["O", 0.3092, 0.7893, 0.9071], ["O", 0.1185, 0.0844, 0.9793], ["Al", 0.8994, 0.6698, 0.9183], ["O", 0.7514, 0.0726, 0.6572], ["Ga", 0.9341, 0.052, 0.5441], ["Ga", 0.8858, 0.9515, 0.8026], ["Al", 0.2235, 0.3908, 0.7827], ["Al", 0.186, 0.1769, 0.6821], ["O", 0.9629, 0.6682, 0.572], ["O", 0.4255, 0.4775, 0.8978], ["O", 0.3696, 0.6283, 0.9611], ["O", 0.909, 0.0989, 0.491], ["O", 0.0907, 0.9136, 0.9146], ["O", 0.3375, 0.9406, 0.6897], ["O", 0.9408, 0.0915, 0.6024], ["O", 0.8018, 0.2898, 0.6247], ["Al", 0.9207, 0.8019, 0.5092], ["O", 0.3512, 0.7119, 0.5037], ["Ga", 0.1502, 0.7686, 0.9137], ["O", 0.2711, 0.3177, 0.5585], ["O", 0.4236, 0.3884, 0.979], ["O", 0.8933, 0.6956, 0.8652], ["O", 0.1526, 0.0861, 0.4637], ["O", 0.055, 0.2681, 0.6873], ["Ga", 0.3163, 0.8266, 0.7304], ["Al", 0.1156, 0.3884, 0.6574], ["O", 0.36, 0.882, 0.9831], ["Ga", 0.1481, 0.3839, 0.5306], ["Ga", 0.4562, 0.5062, 0.6332], ["O", 0.5404, 0.8185, 0.9395], ["Ga", 0.0161, 0.7469, 0.8367], ["O", 0.5584, 0.0263, 0.7091], ["O", 0.6159, 0.194, 0.5979], ["O", 0.9329, 0.2502, 0.7732], ["O", 0.6992, 0.6998, 0.5786], ["Al", 0.6582, 0.7302, 0.9347], ["Ga", 0.7773, 0.1389, 0.6057], ["O", 0.4331, 0.4506, 0.5034], ["Ga", 0.3075, 0.7781, 0.8408], ["O", 0.9016, 0.2933, 0.8718], ["O", 0.5074, 0.2394, 0.9321], ["O", 0.0202, 0.6758, 0.7871], ["O", 0.9948, 0.0949, 0.9056], ["O", 0.8195, 0.0766, 0.8259], ["Ga", 0.992, 0.5118, 0.7919], ["Al", 0.0234, 0.0081, 0.9485], ["O", 0.1553, 0.7387, 0.8586], ["O", 0.0724, 0.7863, 0.5143], ["Ga", 0.4461, 0.3145, 0.7155], ["O", 0.6478, 0.1075, 0.4731], ["O", 0.6569, 0.6669, 0.8853], ["Ga", 0.6675, 0.0184, 0.5189], ["O", 0.3526, 0.1265, 0.6027], ["O", 0.8215, 0.4668, 0.5508], ["O", 0.7598, 0.4822, 0.8511], ["O", 0.1346, 0.0933, 0.7264], ["O", 0.822, 0.3759, 0.7017], ["Al", 0.1891, 0.1891, 0.8424], ["O", 0.714, 0.6362, 0.6913], ["O", 0.3834, 0.6487, 0.8563], ["O", 0.3689, 0.6323, 0.6523], ["O", 0.4783, 0.8448, 0.7466], ["Ga", 0.938, 0.8093, 0.5959], ["O", 0.9793, 0.9735, 0.6755], ["O", 0.0084, 0.5313, 0.4997], ["Ga", 0.3634, 0.0435, 0.8643], ["Al", 0.0658, 0.0059, 0.8685], ["Al", 0.6373, 0.5152, 0.8785], ["O", 0.8545, 0.4565, 0.7804], ["Ga", 0.9127, 0.3029, 0.667], ["Al", 0.9209, 0.4149, 0.5162], ["O", 0.3641, 0.0535, 0.7686], ["O", 0.1828, 0.0569, 0.6466], ["O", 0.9903, 0.4012, 0.6304], ["O", 0.9116, 0.9457, 0.9758], ["O", 0.0485, 0.1241, 0.8287], ["O", 0.8162, 0.5702, 0.6176], ["O", 0.0196, 0.4912, 0.8492], ["Al", 0.4938, 0.3872, 0.9323], ["Ga", 0.3548, 0.3126, 0.51], ["O", 0.2718, 0.4421, 0.8303], ["O", 0.834, 0.815, 0.6366], ["O", 0.2035, 0.5298, 0.5373], ["Ga", 0.2264, 0.0677, 0.5126], ["O", 0.0731, 0.8849, 0.6039], ["Al", 0.1478, 0.8709, 0.5542], ["O", 0.2215, 0.3494, 0.4822], ["O", 0.7597, 0.8694, 0.8252], ["O", 0.0121, 0.3318, 0.5442], ["Ga", 0.8584, 0.4289, 0.6035], ["Al", 0.4074, 0.8792, 0.9338], ["O", 0.218, 0.2899, 0.6425], ["Ga", 0.0515, 0.1482, 0.7712], ["Al", 0.0115, 0.2427, 0.9039], ["Al", 0.6572, 0.1311, 0.6943], ["O", 0.4264, 0.0181, 0.9137], ["O", 0.3525, 0.1604, 0.5013], ["O", 0.8954, 0.8583, 0.462], ["Ga", 0.8657, 0.2247, 0.8238], ["O", 0.8708, 0.3646, 0.4703], ["O", 0.6118, 0.4624, 0.6461], ["O", 0.1924, 0.7271, 0.5721], ["O", 0.4142, 0.9043, 0.4682], ["O", 0.998, 0.9015, 0.8373], ["O", 0.143, 0.8372, 0.725], ["Ga", 0.5656, 0.0969, 0.9269], ["O", 0.4106, 0.9098, 0.838], ["O", 0.123, 0.483, 0.7659], ["Al", 0.6412, 0.7428, 0.5315], ["O", 0.8967, 0.8935, 0.5504], ["O", 0.3542, 0.1832, 0.8374], ["O", 0.6731, 0.8688, 0.504], ["O", 0.8641, 0.5261, 0.9263], ["Al", 0.8191, 0.6178, 0.5626], ["O", 0.5666, 0.2475, 0.6817], ["Al", 0.047, 0.0143, 0.6286], ["Al", 0.7988, 0.327, 0.753], ["Al", 0.7054, 0.4956, 0.7976], ["Ga", 0.153, 0.7091, 0.7599], ["Ga", 0.8255, 0.9342, 0.6737], ["Ga", 0.7455, 0.7159, 0.8399], ["Ga", 0.356, 0.573, 0.5295], ["Al", 0.318, 0.2718, 0.6051], ["O", 0.9679, 0.9953, 0.7598], ["Ga", 0.5003, 0.0934, 0.5865], ["O", 0.3362, 0.192, 0.6993], ["O", 0.6637, 0.4289, 0.749], ["O", 0.2058, 0.5546, 0.9087], ["O", 0.8162, 0.693, 0.5134], ["Al", 0.3646, 0.2054, 0.7838], ["O", 0.2805, 0.9318, 0.5366], ["Ga", 0.2964, 0.5537, 0.6938]]}, "structure_after_r2scan": {"lattice_angstrom": [[11.81, 0.0, 0.0], [0.0, 11.81, 0.0], [0.0, 0.0, 33.279]], "sites_fractional": [["In", 0.9887, 0.9973, 0.4461], ["In", 0.2157, 0.2246, 0.4371], ["In", 0.9696, 0.4875, 0.4369], ["In", 0.2966, 0.7708, 0.4447], ["In", 0.5072, 0.0249, 0.4399], ["In", 0.7866, 0.2063, 0.455], ["In", 0.5277, 0.5212, 0.4533], ["In", 0.7275, 0.7663, 0.4505], ["P", 0.1143, 0.3769, 0.3963], ["P", 0.3734, 0.1359, 0.3962], ["P", 0.1322, 0.8672, 0.4049], ["P", 0.3872, 0.617, 0.4023], ["P", 0.6357, 0.3671, 0.4105], ["P", 0.8805, 0.1166, 0.395], ["P", 0.6194, 0.8806, 0.3981], ["P", 0.8552, 0.6345, 0.4015], ["In", 0.9966, 0.2487, 0.3523], ["In", 0.2475, 0.9949, 0.3564], ["In", 0.0003, 0.7486, 0.3582], ["In", 0.2522, 0.5019, 0.3556], ["In", 0.5091, 0.2632, 0.3572], ["In", 0.748, 0.9968, 0.3538], ["In", 0.4999, 0.7487, 0.3549], ["In", 0.7432, 0.4943, 0.3579], ["P", 0.125, 0.125, 0.3105], ["P", 0.375, 0.375, 0.3105], ["P", 0.125, 0.625, 0.3105], ["P", 0.375, 0.875, 0.3105], ["P", 0.625, 0.125, 0.3105], ["P", 0.875, 0.375, 0.3105], ["P", 0.625, 0.625, 0.3105], ["P", 0.875, 0.875, 0.3105], ["In", 0.0, 0.0, 0.2661], ["In", 0.25, 0.25, 0.2661], ["In", 0.0, 0.5, 0.2661], ["In", 0.25, 0.75, 0.2661], ["In", 0.5, 0.0, 0.2661], ["In", 0.75, 0.25, 0.2661], ["In", 0.5, 0.5, 0.2661], ["In", 0.75, 0.75, 0.2661], ["P", 0.125, 0.375, 0.2218], ["P", 0.375, 0.125, 0.2218], ["P", 0.125, 0.875, 0.2218], ["P", 0.375, 0.625, 0.2218], ["P", 0.625, 0.375, 0.2218], ["P", 0.875, 0.125, 0.2218], ["P", 0.625, 0.875, 0.2218], ["P", 0.875, 0.625, 0.2218], ["In", 0.0, 0.25, 0.1774], ["In", 0.25, 0.0, 0.1774], ["In", 0.0, 0.75, 0.1774], ["In", 0.25, 0.5, 0.1774], ["In", 0.5, 0.25, 0.1774], ["In", 0.75, 0.0, 0.1774], ["In", 0.5, 0.75, 0.1774], ["In", 0.75, 0.5, 0.1774], ["P", 0.125, 0.125, 0.1331], ["P", 0.375, 0.375, 0.1331], ["P", 0.125, 0.625, 0.1331], ["P", 0.375, 0.875, 0.1331], ["P", 0.625, 0.125, 0.1331], ["P", 0.875, 0.375, 0.1331], ["P", 0.625, 0.625, 0.1331], ["P", 0.875, 0.875, 0.1331], ["In", 0.9975, 0.0005, 0.0888], ["In", 0.2484, 0.255, 0.089], ["In", 0.9981, 0.5045, 0.0846], ["In", 0.2431, 0.7533, 0.0904], ["In", 0.5046, 0.9948, 0.0878], ["In", 0.7511, 0.2537, 0.0884], ["In", 0.5119, 0.4911, 0.0885], ["In", 0.7485, 0.7457, 0.0864], ["P", 0.1403, 0.3858, 0.0398], ["P", 0.371, 0.1238, 0.0461], ["P", 0.1056, 0.8598, 0.0444], ["P", 0.38, 0.6274, 0.0537], ["P", 0.6361, 0.3732, 0.0381], ["P", 0.88, 0.1348, 0.0448], ["P", 0.6203, 0.8658, 0.0413], ["P", 0.8586, 0.6141, 0.0359], ["In", 0.0285, 0.2388, 0.0017], ["In", 0.238, 0.9935, 0.0097], ["In", 0.9439, 0.7778, 0.9965], ["In", 0.2978, 0.5003, 0.0012], ["In", 0.5048, 0.2347, 0.0019], ["In", 0.7479, 0.006, 0.0053], ["In", 0.4713, 0.7365, 0.9979], ["In", 0.7206, 0.5039, 0.9794], ["O", 0.6114, 0.0933, 0.9794], ["Ga", 0.6783, 0.9988, 0.8451], ["Al", 0.3185, 0.9851, 0.6354], ["O", 0.0866, 0.0186, 0.5425], ["O", 0.2688, 0.6659, 0.7308], ["O", 0.5467, 0.4813, 0.8317], ["O", 0.5059, 0.7935, 0.5575], ["O", 0.3962, 0.5836, 0.5818], ["Ga", 0.395, 0.0574, 0.7144], ["Al", 0.0491, 0.9588, 0.7204], ["Ga", 0.5706, 0.3094, 0.6317], ["O", 0.6171, 0.4445, 0.924], ["O", 0.177, 0.2363, 0.7902], ["O", 0.978, 0.3045, 0.9489], ["Ga", 0.497, 0.8402, 0.6109], ["O", 0.489, 0.2166, 0.7609], ["O", 0.2525, 0.7924, 0.791], ["O", 0.1517, 0.5062, 0.677], ["O", 0.5987, 0.6573, 0.4855], ["Ga", 0.4083, 0.8629, 0.5212], ["O", 0.5104, 0.0153, 0.5397], ["O", 0.1236, 0.286, 0.8775], ["O", 0.3345, 0.8433, 0.6146], ["O", 0.71, 0.2763, 0.8037], ["O", 0.79, 0.7548, 0.943], ["O", 0.6562, 0.0254, 0.8958], ["Ga", 0.5832, 0.8627, 0.7049], ["O", 0.7595, 0.0817, 0.5543], ["Ga", 0.8715, 0.4482, 0.8779], ["Ga", 0.0796, 0.6377, 0.5374], ["O", 0.5799, 0.7885, 0.6538], ["Ga", 0.2964, 0.6924, 0.6054], ["O", 0.194, 0.0458, 0.8656], ["Al", 0.3239, 0.5852, 0.9103], ["O", 0.4025, 0.4468, 0.69], ["O", 0.0192, 0.7052, 0.9419], ["Al", 0.6219, 0.1759, 0.779], ["O", 0.7131, 0.1793, 0.7367], ["Ga", 0.683, 0.4847, 0.6976], ["O", 0.6936, 0.643, 0.7952], ["O", 0.6088, 0.6367, 0.9731], ["Ga", 0.1431, 0.4445, 0.8708], ["Ga", 0.7145, 0.6846, 0.6397], ["O", 0.3344, 0.3462, 0.7606], ["Ga", 0.4584, 0.9477, 0.7888], ["O", 0.5791, 0.044, 0.8038], ["O", 0.7309, 0.8892, 0.7167], ["O", 0.4266, 0.3521, 0.6131], ["O", 0.4824, 0.9881, 0.6283], ["Ga", 0.3981, 0.494, 0.8415], ["O", 0.2894, 0.8094, 0.9039], ["O", 0.1081, 0.0851, 0.9778], ["Al", 0.8871, 0.6694, 0.9188], ["O", 0.7401, 0.0698, 0.6573], ["Ga", 0.9239, 0.0486, 0.544], ["Ga", 0.8713, 0.9484, 0.8021], ["Al", 0.2073, 0.3854, 0.7819], ["Al", 0.1735, 0.1727, 0.682], ["O", 0.9516, 0.6641, 0.573], ["O", 0.4009, 0.4565, 0.8969], ["O", 0.351, 0.6267, 0.9592], ["O", 0.9005, 0.0972, 0.4915], ["O", 0.0708, 0.9129, 0.9137], ["O", 0.3263, 0.9364, 0.6892], ["O", 0.9306, 0.0881, 0.6026], ["O", 0.7944, 0.286, 0.624], ["Al", 0.9073, 0.8003, 0.5097], ["O", 0.3405, 0.7084, 0.5033], ["Ga", 0.1363, 0.7722, 0.9138], ["O", 0.2596, 0.3135, 0.5589], ["O", 0.4162, 0.387, 0.9794], ["O", 0.8789, 0.6932, 0.8653], ["O", 0.143, 0.083, 0.4634], ["O", 0.0423, 0.2643, 0.687], ["Ga", 0.3044, 0.8246, 0.7307], ["Al", 0.1043, 0.3843, 0.6576], ["O", 0.3473, 0.8792, 0.9823], ["Ga", 0.1374, 0.3817, 0.5314], ["Ga", 0.4426, 0.5031, 0.6329], ["O", 0.5275, 0.8177, 0.938], ["Ga", 0.0022, 0.7425, 0.837], ["O", 0.5455, 0.0232, 0.7086], ["O", 0.6053, 0.1915, 0.5986], ["O", 0.9171, 0.2478, 0.773], ["O", 0.6869, 0.6979, 0.5798], ["Al", 0.6458, 0.7298, 0.934], ["Ga", 0.7673, 0.1359, 0.6057], ["O", 0.4231, 0.4479, 0.5033], ["Ga", 0.294, 0.7754, 0.8446], ["O", 0.8849, 0.2917, 0.8716], ["O", 0.4997, 0.2349, 0.9324], ["O", 0.0089, 0.6722, 0.7871], ["O", 0.9783, 0.0936, 0.9051], ["O", 0.805, 0.0737, 0.8252], ["Ga", 0.9764, 0.5087, 0.7905], ["Al", 0.0097, 0.0088, 0.9484], ["O", 0.1392, 0.7284, 0.8599], ["O", 0.059, 0.7843, 0.515], ["Ga", 0.4327, 0.3114, 0.7157], ["O", 0.6407, 0.1072, 0.4727], ["O", 0.6437, 0.6662, 0.8843], ["Ga", 0.6573, 0.0184, 0.5184], ["O", 0.3424, 0.122, 0.6031], ["O", 0.8088, 0.4658, 0.55], ["O", 0.7456, 0.48, 0.8496], ["O", 0.1201, 0.0913, 0.7262], ["O", 0.8053, 0.3706, 0.7014], ["Al", 0.174, 0.1828, 0.8417], ["O", 0.7029, 0.6319, 0.691], ["O", 0.364, 0.6407, 0.8604], ["O", 0.3552, 0.6284, 0.6522], ["O", 0.465, 0.8422, 0.7464], ["Ga", 0.928, 0.8056, 0.5963], ["O", 0.9677, 0.9682, 0.6754], ["O", 0.9962, 0.5349, 0.4995], ["Ga", 0.3483, 0.0394, 0.8648], ["Al", 0.0487, 0.0032, 0.8681], ["Al", 0.6253, 0.5153, 0.8775], ["O", 0.8384, 0.4554, 0.7788], ["Ga", 0.9006, 0.3023, 0.6671], ["Al", 0.9105, 0.4175, 0.5156], ["O", 0.3498, 0.0487, 0.7681], ["O", 0.1718, 0.0527, 0.6466], ["O", 0.9782, 0.403, 0.6319], ["O", 0.9014, 0.944, 0.9763], ["O", 0.0327, 0.1201, 0.8279], ["O", 0.8032, 0.5636, 0.6176], ["O", 0.0032, 0.4868, 0.8474], ["Al", 0.4827, 0.3808, 0.9322], ["Ga", 0.3428, 0.3118, 0.5101], ["O", 0.2542, 0.4406, 0.8289], ["O", 0.8229, 0.8111, 0.6369], ["O", 0.1931, 0.5277, 0.5377], ["Ga", 0.2163, 0.0627, 0.5118], ["O", 0.0627, 0.8816, 0.604], ["Al", 0.1372, 0.8682, 0.554], ["O", 0.2082, 0.3482, 0.4829], ["O", 0.7455, 0.8669, 0.8245], ["O", 0.9993, 0.338, 0.5461], ["Ga", 0.8505, 0.4244, 0.6019], ["Al", 0.3951, 0.8797, 0.9331], ["O", 0.2054, 0.2851, 0.6426], ["Ga", 0.0354, 0.1455, 0.7707], ["Al", 0.9943, 0.2408, 0.9038], ["Al", 0.6441, 0.1279, 0.6939], ["O", 0.4148, 0.0194, 0.9138], ["O", 0.3389, 0.1602, 0.4997], ["O", 0.8848, 0.8557, 0.4623], ["Ga", 0.8505, 0.2222, 0.8237], ["O", 0.8666, 0.3634, 0.4695], ["O", 0.5976, 0.459, 0.6461], ["O", 0.1807, 0.7247, 0.5723], ["O", 0.4069, 0.9, 0.4674], ["O", 0.9854, 0.8977, 0.8359], ["O", 0.1341, 0.8394, 0.7278], ["Ga", 0.5559, 0.0925, 0.9278], ["O", 0.3992, 0.9075, 0.8381], ["O", 0.1045, 0.4729, 0.7643], ["Al", 0.6377, 0.7416, 0.5306], ["O", 0.8851, 0.891, 0.5513], ["O", 0.3385, 0.1781, 0.8368], ["O", 0.6646, 0.8694, 0.5034], ["O", 0.8496, 0.5255, 0.9254], ["Al", 0.8071, 0.6152, 0.5639], ["O", 0.5526, 0.244, 0.6816], ["Al", 0.0361, 0.0103, 0.6286], ["Al", 0.7826, 0.3239, 0.7529], ["Al", 0.691, 0.4955, 0.7965], ["Ga", 0.1428, 0.7102, 0.762], ["Ga", 0.8131, 0.9303, 0.6738], ["Ga", 0.7322, 0.7139, 0.8395], ["Ga", 0.3457, 0.57, 0.529], ["Al", 0.3058, 0.2665, 0.6053], ["O", 0.9521, 0.9934, 0.759], ["Ga", 0.4908, 0.09, 0.5863], ["O", 0.323, 0.1882, 0.6994], ["O", 0.6476, 0.4267, 0.7486], ["O", 0.1839, 0.5385, 0.9098], ["O", 0.8004, 0.694, 0.5158], ["Al", 0.3486, 0.2007, 0.7833], ["O", 0.2704, 0.927, 0.5356], ["Ga", 0.2852, 0.5517, 0.6943]]}, "definitions": "The barrier for holes is the channel's valence edge less the insulator's, and that for electrons is the insulator's conduction edge less the channel's. By our own rule, the glass's valence edge passes over one filled level for every 20 anions, which in oxides usually puts it 0.2 to 0.7 eV under the highest, and with nitrogen can put it further. Its conduction edge passes over up to as many empty levels that are spread over fewer than ten atoms.", "run_times": ["r²SCAN and HSE06 on the channel's crystal in our DFT code (8 atoms): 28 s on 16 vCPUs (AMD EPYC).", "melt, quench and vibrations of the glass with PET-MAD, 6 runs (125 atoms): 1,431 to 3,516 s each on 4 vCPUs (AMD EPYC, Intel Xeon).", "r²SCAN relaxation of the glass in our DFT code, 6 runs (125 atoms): 185 to 654 s each on 16 vCPUs (AMD EPYC, Intel Xeon).", "levels of the glass in our DFT code, once with HSE06 and twice with dielectric-dependent PBE0, 6 runs (125 atoms): 289 to 630 s each on 16 vCPUs (AMD EPYC, Intel Xeon).", "melt and quench of the insulator on the channel with PET-MAD, 10 runs (270 atoms): 1,260 to 2,231 s each on 16 vCPUs (AMD EPYC).", "r²SCAN relaxation of the stack in our DFT code, 10 runs (270 atoms): 179 to 487 s each on 16 vCPUs (AMD EPYC, Intel Xeon)."]}